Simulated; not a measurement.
{"formula": "RbNaCuBr4", "space_group": "P-1", "property": "magnetic ground state among collinear orders", "method": {"name": "r²SCAN+U+rVV10 (U = 3 eV on Cu)", "program": "dft", "known_error": "It can choose the wrong order, or give one to a crystal that really has none, and on three antiferromagnets of divalent Cu in our tests, r²SCAN with a U made the strongest coupling 1.3 to 1.9 times the measured one. Its competing phases and elements may have used any of our builds. Put on one zero, their energies agreed within 0.13 meV per atom in nine of ten, but about one magnetic run in fifty ended in another state."}, "notes": ["The moments are spins alone, and a site's is that within a sphere whose radius is about 0.4 of its atom's shortest bond.", "A label such as Br2 counts that element's sites, in the structure's order.", "In our tests on five chlorides and bromides, the gap in r²SCAN with a U was up to 1.5 eV too narrow.", "With a U, an order of the d orbitals can distort a crystal far more than it really does."], "caution": "Some of these results are doubtful; see the notes after them.", "structure": {"cell": {"a": 6.982, "b": 7.475, "c": 8.839, "alpha": 104.84, "beta": 104, "gamma": 93.57}, "sites": [["Rb", "2i", 0.1812, 0.1786, 0.3573], ["Na", "2i", 0.2165, 0.382, 0.8937], ["Cu", "2i", 0.3404, 0.7066, 0.2396], ["Br", "2i", 0.1109, 0.7784, 0.0183], ["Br", "2i", 0.1134, 0.6487, 0.388], ["Br", "2i", 0.3869, 0.0669, 0.721], ["Br", "2i", 0.4996, 0.5683, 0.7764]], "relaxed_in": "r²SCAN+U+rVV10 (U = 3 eV on Cu)", "starting_structure": "a calculated one from the Alexandria database"}, "values": {"magnetic_order": "antiferromagnetic", "kind_of_order_is_decided_in_this_method": null, "net_moment_μB_per_formula_unit": 0.0, "site_moments_μB": {"Cu": [0.48, -0.48], "Br2": [0.06, -0.06], "Br1": [0.07, -0.07], "Br4": [0.08, -0.08], "Br3": [0.09, -0.09]}, "list_of_orders": [{"order": "spins opposed in all of the Cu–Cu pairs at 5.37 Å, all at 5.58 Å, all at 5.64 Å and none at 6.24 Å", "energy_meV_per_magnetic_atom": -2.8}, {"order": "the ground state's order (spins opposed in all of the Cu–Cu pairs at 5.37 Å, all at 5.58 Å, all at 5.64 Å and all at 6.24 Å)", "energy_meV_per_magnetic_atom": -2.7}, {"order": "spins opposed in all of the Cu–Cu pairs at 5.37 Å, all at 5.58 Å, none at 5.64 Å and all at 6.24 Å", "energy_meV_per_magnetic_atom": -2.4}, {"order": "spins opposed in all of the Cu–Cu pairs at 5.37 Å, none at 5.58 Å, none at 5.64 Å and none at 6.24 Å", "energy_meV_per_magnetic_atom": -2.2}, {"order": "parallel spins", "energy_meV_per_magnetic_atom": 0}]}, "ground_state": {"method": "r²SCAN+U+rVV10", "program": "dft", "energy_above_hull_meV_per_atom": 48}, "notes_on_the_results": {"notes": ["By their coarse meshes of k-points, the list's energies can be several meV off.", "The crystal's relaxation began in space group P2_1/m with 14 atoms in the primitive cell, and didn't keep that symmetry.", "Spins are opposed in all of the Cu–Cu pairs at 5.37 Å and in all at 5.58 Å. The spins form alternating (001) layers, 3.9 to 4.3 Å apart.", "No state is clearly lower than this one, of those found from 33 collinear starts. The list's distances and energies, per Cu, are from rougher runs with fewer k-points, on one structure close to the final one. The comparison of the orders puts this state 1.5 meV per Cu below parallel spins. The list leaves out further states, from −1.3 up.", "Parallel spins gain 60 meV per Cu over the state to which they first led, and 1.2 over their best final run, in a state that another run of the search reached, and that their final run lacks. The comparison of the orders is with that run. So the difference isn't counted as a coupling of the spins, and parallel ones may lie lower still.", "The electrons with a U may settle in several states, and this is the lowest that a search found in this cell. The orbitals with a U have less symmetry than the starting structure, and the atoms were free to follow."]}}